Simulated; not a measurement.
{"material": "Ir(001) on Ta₂O₅(110) (B-type pentoxide structure)", "family": "metal films on oxides and halides", "design": {"metal": "Ir(001)", "substrate": "Ta2O5(110)"}, "interface": "Ir(001) on Ta₂O₅(110) (B-type pentoxide structure)", "metal_structure": "fcc", "model": "A clean film on a clean face, at 0 K. It is strained to a common cell with at least six of its atoms to a layer, and never to a smaller one or a multiple of that, even where the two lattices match, so it usually meets the face at many different sites. The work of adhesion is the work to part them, or twice the metal's surface energy if that is less. The contact angle follows from it by the Young–Dupré equation.", "method": "r²SCAN+rVV10 with PAW at 450 eV, in the DFT code. The learned potential PET-MAD searched for the face's reconstruction and the film's placing, and DFT relaxed the lowest that it found, with the ceramic's lower half held and the film's outer layers rigid. There is no dipole correction. Each material's crystal and surface energy, and an insulator's band edges, were calculated once beforehand, and aren't among this design's timed runs.", "check_against_measurements": {"summary": "The work of adhesion was compared with published wetting, mostly read at second hand (Harding 1970, Ogino 1973, Li 1992, Gladkikh 2015, and others). Nearly all is of liquid drops, whose works were divided by 0.78, the median ratio of the liquids' measured tensions to the calculated surface energies. On 46 pairs, changes were 0.73 J/m² off, against 0.84 for predicting none, but changes of substrate alone were no better than predicting none, and Fe, Co and Ni on silica came out about 1 J/m² too low. So the least change is supported only for a change of metal. A single contact angle, fitted to all pairs, does better, at 0.60. Pairs that reacted in the laboratory were left out, though some are allowed here, such as Ti on MgO. The angle was not scored, and the height and the barrier are unchecked. Three pairs that were found later, on Y₂O₃ and BaTiO₃, were missed by 0.4 to 0.6 J/m², and leave those figures nearly as they are. Only 16 of the listed crystals were compared, so the rest are unchecked, as are films of Sb, Bi and compounds.", "properties": {"work of adhesion": {"bar": "missed, with an error in a change of 0.73 J/m² where at most 0.45 was allowed, and 73% of signs right where 80% were needed", "least_change_taken_as_resolved": "0.8 J/m²"}}, "failed": {"a work of adhesion's change between two substrates": "an error in a change of 0.68 J/m², against a bar of 0.45 and 0.60 for predicting no change"}}, "warnings": ["There is no Hubbard U, and no spin unless the metal is a magnet, so electrons that pass to the oxide's cations are poorly described."], "work_of_adhesion_J_per_m2": 1.44, "work_to_part_J_per_m2": 1.44, "work_to_part_before_sides_relax_J_per_m2": 1.9, "work_to_part_by_PET_MAD_J_per_m2": 0.77, "contact_angle_degrees": 127, "metal_surface_energy_J_per_m2": 3.55, "ceramic_surface_energy_mean_of_both_faces_J_per_m2": 1.43, "first_layer_above_highest_ceramic_atom_angstrom": 2.07, "first_layer_to_nearest_ceramic_atom": {"Ir–O": {"least_angstrom": 2.11, "mean_angstrom": 2.78}, "Ir–Ta": {"least_angstrom": 2.54, "mean_angstrom": 3.38}}, "in_the_top_angstrom_of_a_cell_of_the_bare_face": "2 O and 1 Ta", "area_angstrom2": 73.3, "film_principal_strains": [0.0122, -0.0144], "angle_as_laid_between_film_shortest_in_plane_bond_and_face_shortest_repeat_degrees": 14.4, "k_mesh": [4, 3, 1], "electron_barrier_with_HSE06_edges_eV": 2.09, "ceramic_HSE06_gap_on_its_mesh_eV": 4.79, "barrier_range_over_the_middle_atoms_eV": 0.75, "barrier_definition": "The bulk's HSE06 conduction edge, lined up on the electrostatic potential at the slab's middle atoms, less the slab's r²SCAN+rVV10 Fermi level. The range is the span of those atoms' line-ups. That span is between single sites of a thin, relaxed slab, and isn't the mean's error. In 173 test designs the innermost atoms alone moved the mean by at most about 0.25 eV.", "bulk_HSE06_and_r2SCAN_edges_seconds_on_16_CPUs": 100, "crystals": ["Ta₂O₅ is indexed in C2/c, with a = 12.782 Å, b = 4.846 Å, c = 5.512 Å, β = 104.2°, as DFT relaxed it. It started from the Crystallography Open Database's entry 1528678, of Nb2O5, which PET-MAD relaxed first."], "structure_relaxed_by_PET_MAD": {"cell_angstrom": [[3.944, 6.652, 0.0], [-7.081, 6.652, 0.0], [0.0, 0.0, 27.199]], "elements": ["O", "O", "Ta", "Ta", "O", "O", "O", "O", "O", "O", "Ta", "Ta", "O", "O", "O", "O", "Ta", "Ta", "O", "O", "O", "O", "O", "O", "Ta", "Ta", "O", "O", "O", "O", "Ta", "Ta", "O", "O", "O", "O", "O", "O", "Ta", "Ta", "O", "O", "O", "O", "Ta", "Ta", "O", "O", "O", "O", "O", "O", "Ta", "Ta", "O", "O", "Ir", "Ir", "Ir", "Ir", "Ir", "Ir", "Ir", "Ir", "Ir", "Ir", "Ir", "Ir", "Ir", "Ir", "Ir", "Ir", "Ir", "Ir", "Ir", "Ir", "Ir", "Ir", "Ir", "Ir", "Ir", "Ir", "Ir", "Ir", "Ir", "Ir", "Ir", "Ir", "Ir", "Ir", "Ir", "Ir", "Ir", "Ir", "Ir", "Ir"], "positions_angstrom": [[-0.274, 4.627, 5.5], [-1.843, 11.279, 5.5], [0.214, 2.833, 6.097], [-1.355, 9.485, 6.097], [0.276, 0.993, 5.628], [-1.292, 7.646, 5.628], [-4.356, 7.229, 6.55], [1.156, 7.229, 6.55], [-5.182, 9.727, 6.663], [0.33, 9.727, 6.663], [-0.492, 6.116, 6.748], [-6.004, 6.116, 6.748], [-2.522, 9.365, 7.479], [-0.954, 2.713, 7.479], [-3.576, 12.152, 7.644], [-2.007, 5.5, 7.644], [-4.186, 8.483, 7.968], [1.326, 8.483, 7.968], [0.696, 5.204, 8.106], [-4.816, 5.204, 8.106], [-5.988, 7.617, 8.439], [-0.476, 7.617, 8.439], [-3.198, 7.279, 9.082], [2.314, 7.279, 9.082], [2.202, 5.169, 9.203], [-3.31, 5.169, 9.203], [-4.515, 9.947, 9.241], [-2.947, 3.295, 9.241], [-0.154, 2.981, 10.25], [-1.754, 9.631, 10.229], [0.137, 1.155, 10.195], [-1.443, 7.804, 10.19], [-3.084, 12.268, 10.265], [-1.508, 5.615, 10.266], [1.292, 5.326, 10.976], [-4.231, 5.314, 10.961], [-5.366, 7.806, 11.24], [0.139, 7.812, 11.22], [-0.596, 4.454, 11.498], [-2.152, 11.11, 11.48], [-2.637, 7.446, 11.72], [2.884, 7.445, 11.719], [-3.719, 10.303, 12.23], [-2.164, 3.618, 12.154], [-4.25, 6.845, 12.471], [1.26, 6.838, 12.44], [0.494, 3.298, 12.886], [-1.115, 9.894, 12.824], [-0.388, 5.778, 12.835], [-5.875, 5.766, 12.835], [2.029, 5.522, 13.874], [-3.396, 5.433, 13.782], [-4.954, 10.188, 13.618], [-3.421, 3.468, 13.53], [-4.4, 8.16, 13.919], [1.118, 8.212, 13.843], [5.775, 12.782, 15.948], [3.81, 9.513, 16.025], [1.194, 8.815, 15.849], [3.165, 12.165, 15.997], [0.524, 11.578, 15.816], [-2.076, 10.818, 16.028], [2.516, 14.839, 16.03], [-0.075, 14.227, 15.962], [4.406, 6.847, 16.02], [6.383, 10.173, 16.144], [3.446, 5.209, 17.888], [5.374, 8.493, 17.888], [2.782, 7.824, 17.835], [4.737, 11.19, 17.886], [2.127, 10.501, 17.794], [-0.393, 9.855, 17.81], [4.16, 13.817, 17.827], [1.526, 13.184, 17.831], [-1.033, 12.515, 17.825], [0.943, 15.816, 17.899], [5.756, 12.839, 19.782], [3.784, 9.513, 19.782], [1.184, 8.848, 19.782], [3.156, 12.174, 19.782], [0.557, 11.509, 19.782], [-2.042, 10.844, 19.782], [2.529, 14.835, 19.782], [-0.07, 14.17, 19.782], [4.411, 6.852, 19.782], [6.383, 10.178, 19.782], [3.425, 5.189, 21.699], [5.397, 8.515, 21.699], [2.798, 7.85, 21.699], [4.77, 11.176, 21.699], [2.17, 10.511, 21.699], [-0.429, 9.846, 21.699], [4.142, 13.837, 21.699], [1.543, 13.172, 21.699], [-1.056, 12.507, 21.699], [0.916, 15.833, 21.699]]}, "structure_relaxed_by_DFT": {"cell_angstrom": [[3.944, 6.652, 0.0], [-7.081, 6.652, 0.0], [0.0, 0.0, 27.199]], "elements": ["O", "O", "Ta", "Ta", "O", "O", "O", "O", "O", "O", "Ta", "Ta", "O", "O", "O", "O", "Ta", "Ta", "O", "O", "O", "O", "O", "O", "Ta", "Ta", "O", "O", "O", "O", "Ta", "Ta", "O", "O", "O", "O", "O", "O", "Ta", "Ta", "O", "O", "O", "O", "Ta", "Ta", "O", "O", "O", "O", "O", "O", "Ta", "Ta", "O", "O", "Ir", "Ir", "Ir", "Ir", "Ir", "Ir", "Ir", "Ir", "Ir", "Ir", "Ir", "Ir", "Ir", "Ir", "Ir", "Ir", "Ir", "Ir", "Ir", "Ir", "Ir", "Ir", "Ir", "Ir", "Ir", "Ir", "Ir", "Ir", "Ir", "Ir", "Ir", "Ir", "Ir", "Ir", "Ir", "Ir", "Ir", "Ir", "Ir", "Ir"], "positions_angstrom": [[-0.274, 4.627, 5.5], [-1.843, 11.279, 5.5], [0.214, 2.833, 6.097], [-1.355, 9.485, 6.097], [0.276, 0.993, 5.628], [-1.292, 7.646, 5.628], [-4.356, 7.229, 6.55], [1.156, 7.229, 6.55], [-5.182, 9.727, 6.663], [0.33, 9.727, 6.663], [-0.492, 6.116, 6.748], [-6.004, 6.116, 6.748], [-2.522, 9.365, 7.479], [-0.954, 2.713, 7.479], [-3.576, 12.152, 7.644], [-2.007, 5.5, 7.644], [-4.186, 8.483, 7.968], [1.326, 8.483, 7.968], [0.696, 5.204, 8.106], [-4.816, 5.204, 8.106], [-5.988, 7.617, 8.439], [-0.476, 7.617, 8.439], [-3.198, 7.279, 9.082], [2.314, 7.279, 9.082], [2.202, 5.169, 9.203], [-3.31, 5.169, 9.203], [-4.515, 9.947, 9.241], [-2.947, 3.295, 9.241], [-0.146, 2.99, 10.238], [-1.741, 9.636, 10.209], [0.128, 1.159, 10.192], [-1.452, 7.803, 10.187], [-3.088, 12.271, 10.256], [-1.513, 5.614, 10.261], [1.277, 5.325, 10.958], [-4.241, 5.31, 10.942], [-5.38, 7.786, 11.224], [0.123, 7.8, 11.21], [-0.614, 4.445, 11.507], [-2.169, 11.097, 11.473], [-2.654, 7.453, 11.697], [2.867, 7.459, 11.698], [-3.736, 10.286, 12.166], [-2.186, 3.619, 12.127], [-4.249, 6.817, 12.459], [1.261, 6.83, 12.436], [0.446, 3.288, 12.893], [-1.146, 9.888, 12.821], [-0.407, 5.783, 12.837], [-5.891, 5.758, 12.83], [2.045, 5.507, 13.778], [-3.381, 5.428, 13.727], [-4.971, 10.163, 13.565], [-3.448, 3.459, 13.515], [-4.422, 8.177, 13.835], [1.132, 8.222, 13.8], [5.79, 12.78, 15.853], [3.807, 9.532, 15.925], [1.185, 8.86, 15.81], [3.16, 12.202, 15.905], [0.539, 11.572, 15.777], [-2.071, 10.843, 15.933], [2.518, 14.858, 15.937], [-0.08, 14.244, 15.878], [4.405, 6.868, 15.932], [6.393, 10.194, 16.081], [3.456, 5.241, 17.791], [5.37, 8.5, 17.784], [2.794, 7.844, 17.746], [4.728, 11.21, 17.778], [2.139, 10.529, 17.711], [-0.402, 9.865, 17.728], [4.158, 13.829, 17.732], [1.537, 13.212, 17.741], [-1.038, 12.532, 17.74], [0.958, 15.832, 17.797], [5.758, 12.854, 19.687], [3.787, 9.528, 19.687], [1.187, 8.863, 19.687], [3.159, 12.189, 19.687], [0.56, 11.524, 19.687], [-2.039, 10.859, 19.687], [2.532, 14.85, 19.687], [-0.068, 14.185, 19.687], [4.414, 6.868, 19.687], [6.386, 10.194, 19.687], [3.428, 5.204, 21.604], [5.4, 8.531, 21.604], [2.801, 7.865, 21.604], [4.772, 11.192, 21.604], [2.173, 10.526, 21.604], [-0.426, 9.861, 21.604], [4.145, 13.852, 21.604], [1.546, 13.187, 21.604], [-1.054, 12.522, 21.604], [0.918, 15.848, 21.604]]}, "run_times": ["search of a film's placings with PET-MAD (96 atoms): 89 s on 16 vCPUs (AMD EPYC).", "r²SCAN+rVV10 relaxation of a slab, 5 runs (40 to 96 atoms): 95 to 189 s each on 16 vCPUs (AMD EPYC, Intel Xeon).", "r²SCAN+rVV10 levels of a slab (96 atoms): 61 s on 16 vCPUs (AMD EPYC)."]}